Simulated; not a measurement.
{"formula": "Ca3BiP", "space_group": "Pnma", "property": "Seebeck coefficient against doping and temperature", "of": {"carriers": "holes"}, "method": {"name": "Boltzmann equation at a constant relaxation time, on HSE06's bands with spin–orbit coupling, as our own script fitted them to its levels and r²SCAN's", "program": "The DFT code and BoltzTraP2 26.3.1", "known_error": "In our only tests with gaps over 1 eV in r²SCAN, on three oxides and TiCoSb, whose gaps reach 2.2 eV, it fell short of all 14 measured coefficients, typically by a third."}, "notes": ["BoltzTraP2 interpolated the bands from 74 k-points that symmetry leaves distinct, and misses further points near the edges by about 2 meV.", "Each mass is that of one parabolic band with as many holes and the same conductivity or Seebeck coefficient.", "The values without an axis are for grains of all orientations side by side.", "While one sign of carrier conducts, the coefficient depends on how the relaxation time changes with energy, and not on its length. The second set of values has scattering in proportion to the density of states, which in doped crystals missed measurements by more, nearly always falling short, and sometimes had the wrong sign.", "Doping only moves the Fermi level in the static crystal's bands, which is crude at 10²¹ per cm³. Phonon drag and polarons are left out, and whether the crystal can be so doped or so heated isn't calculated.", "The remaining notes are on the crystal's structure and ground state.", "Without spin–orbit coupling, the gap in r²SCAN+rVV10 of a compound of Pb, Bi or Po can be far wider than the real one, as it is in PbTe and Bi₂Te₃.", "With spin–orbit coupling a gap in r²SCAN+rVV10 is usually too narrow, so it needn't be nearer the real one than the gap without."], "caution": "Some of these results are doubtful; see the notes after them.", "values": {"net_doping_per_cm3": [1e+18, 1e+19, 1e+20, 1e+21], "seebeck_coefficient_microvolt_per_K": {"300 K": [377, 199, 95, 25], "600 K": [523, 330, 171, 50], "900 K": [600, 408, 226, 76]}, "seebeck_coefficient_with_scattering_by_density_of_states_microvolt_per_K": {"300 K": [285, 108, 19, -15], "600 K": [408, 216, 66, -15], "900 K": [467, 294, 118, -3]}, "seebeck_coefficient_by_axis_microvolt_per_K": {"a": {"300 K": [373, 198, 104, 35], "600 K": [531, 340, 183, 60], "900 K": [611, 420, 237, 82]}, "b": {"300 K": [370, 190, 79, 11], "600 K": [502, 310, 151, 35], "900 K": [580, 386, 205, 64]}, "c": {"300 K": [415, 237, 116, 29], "600 K": [561, 367, 194, 53], "900 K": [624, 433, 244, 81]}}, "conductivity_over_relaxation_time_1e18_per_ohm_m_s": {"300 K": [0.064, 0.57, 3.8, 21], "600 K": [0.042, 0.4, 3.3, 19], "900 K": [0.03, 0.29, 2.6, 15]}, "conductivity_over_relaxation_time_by_axis_1e18_per_ohm_m_s": {"a": {"300 K": [0.061, 0.53, 3.6, 25], "600 K": [0.04, 0.39, 3.3, 22], "900 K": [0.031, 0.3, 2.8, 18]}, "b": {"300 K": [0.11, 0.93, 5.3, 22], "600 K": [0.061, 0.58, 4.4, 19], "900 K": [0.04, 0.39, 3.3, 16]}, "c": {"300 K": [0.026, 0.25, 2.4, 17], "600 K": [0.023, 0.23, 2.2, 15], "900 K": [0.02, 0.19, 1.8, 12]}}, "undoped_seebeck_coefficient_microvolt_per_K": {"600 K": -510, "900 K": -318}, "undoped_seebeck_coefficient_with_scattering_by_density_of_states_microvolt_per_K": {"600 K": -886, "900 K": -573}, "undoped_seebeck_coefficient_by_axis_microvolt_per_K": {"a": {"600 K": -619, "900 K": -392}, "b": {"600 K": -125, "900 K": -41}, "c": {"600 K": -740, "900 K": -471}}, "undoped_conductivity_over_relaxation_time_1e18_per_ohm_m_s": {"600 K": 4.1e-05, "900 K": 0.003}, "undoped_conductivity_over_relaxation_time_by_axis_1e18_per_ohm_m_s": {"a": {"600 K": 4.9e-05, "900 K": 0.0037}, "b": {"600 K": 3.7e-05, "900 K": 0.0026}, "c": {"600 K": 3.8e-05, "900 K": 0.0029}}, "undoped_carriers_of_each_sign_per_cm3": {"600 K": 250000000000000.0, "900 K": 3e+16}, "fermi_level_below_the_valence_band_top_eV": {"300 K": [-0.05, 0.02, 0.13, 0.34], "600 K": [-0.18, -0.05, 0.09, 0.32], "900 K": [-0.34, -0.16, 0.03, 0.29]}, "conductivity_mass_in_electron_masses": {"300 K": [0.44, 0.49, 0.75, 1.3], "600 K": [0.68, 0.7, 0.85, 1.5], "900 K": [0.94, 0.96, 1.1, 1.8]}, "seebeck_mass_in_electron_masses": {"300 K": [0.4, 0.44, 0.73, 0.84], "600 K": [0.63, 0.65, 0.8, 0.84], "900 K": [0.79, 0.8, 0.86, 0.87]}, "highest_power_factor_over_relaxation_time_1e10_W_per_m_K2_s": {"300 K": 3.8, "600 K": 11, "900 K": 15}, "doping_at_that_power_factor_per_cm3": {"300 K": 2e+20, "600 K": 2e+20, "900 K": 3e+20}, "seebeck_coefficient_at_that_power_factor_microvolt_per_K": {"300 K": 71, "600 K": 128, "900 K": 160}, "with_a_coefficient_of_at_least_100_microvolt_per_K": {"highest_power_factor_over_relaxation_time_1e10_W_per_m_K2_s": {"300 K": 3.2}, "doping_at_that_power_factor_per_cm3": {"300 K": 8e+19}, "seebeck_coefficient_at_that_power_factor_microvolt_per_K": {"300 K": 100}}, "gap_of_these_bands_eV": 1.12}, "structure": {"cell": {"a": 7.785, "b": 10.643, "c": 7.479}, "sites": [["Ca", "4c", 0.0385, 0.25, 0.0992], ["Ca", "8d", 0.1986, 0.0506, 0.6961], ["Bi", "4c", 0.4391, 0.25, 0.9842], ["P", "4a", 0, 0, 0]], "relaxed_in": "r²SCAN+rVV10", "starting_structure": "a calculated one from the Open Quantum Materials Database"}, "ground_state": {"method": "r²SCAN+rVV10", "program": "dft", "energy_above_hull_meV_per_atom": 0, "magnetic_order": "none"}, "notes_on_the_results": {"notes": ["The bands are r²SCAN's, corrected by a fit to HSE06's own levels at 59 k-points. Near the edges the fit misses a point that is left out of it by about 24 meV, on average.", "The bands have a gap of 1.12 eV, against a gap of 1.12 eV in r²SCAN with spin–orbit coupling.", "Within 0.3 eV of their top, the valence bands have maxima at Γ (one valley) and at Γ (one valley, 0.13 eV lower). Near the conduction band's bottom the fit misses one of HSE06's own levels by 52 meV.", "The undoped values hang on the gap, and the coefficient above all on the assumption that electrons and holes have the same relaxation time. At 600 and 900 K they hold only for a perfect crystal, since a real one's defects can outnumber so few carriers. At 600 K the coefficient can be tens of μV/K off, since the sums count no state over 18 kT from the Fermi level. At 300 K the gap is too wide for the sums to give them.", "The highest power factor is sought among the dopings of 10¹⁷ to 10²¹ per cm³ that give the coefficient the carriers' own sign, and leave the Fermi level within 0.5 eV of the gap. At 300 K its coefficient is under 100 μV/K in size, so the carriers' own conduction of heat would leave a poor thermoelectric."]}, "run_times": {"this_property": ["r²SCAN single point, 2 runs (20 atoms): 18 s (3×3×3 k-mesh) and 34 s (72 k-points) on 4 vCPUs (AMD EPYC).", "r²SCAN single point with band energies (20 atoms, 3×3×3 k-mesh, bands at 42 k-points): 20 s on 16 vCPUs (AMD EPYC).", "r²SCAN single point with band energies (20 atoms, 3×3×3 k-mesh, bands at 4 k-points): 20 s on 4 vCPUs (AMD EPYC).", "r²SCAN+SOC single point with band energies, 5 runs (20 atoms, 3×3×3 k-mesh): from 28 s (bands at 25 k-points) to 57 s (bands at 20 k-points) on 16 vCPUs, summing to 3.2 min.", "Gaussian-process model of a hybrid's correction to the bands, 5 runs: 2 to 5 s each on 4 vCPUs (Intel Xeon), summing to 16 s.", "HSE06+SOC single point with band energies, 8 runs (20 atoms, 8 k-points, light settings): from 92 s to 4.6 min (both of those: bands at 6 k-points) on 32 vCPUs (Intel Xeon), summing to 20 min.", "BoltzTraP2, band interpolation and Boltzmann transport (20 atoms, 16 bands, 74 irreducible k-points): 10 s on 4 vCPUs (Intel Xeon).", "BoltzTraP2, band interpolation and search for valleys (20 atoms, 16 bands, 74 irreducible k-points): 6 s on 4 vCPUs (Intel Xeon).", "Together these used 12 vCPU-hours."]}}